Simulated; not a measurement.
{"formula": "Ba2CaSi2O6", "space_group": "R-3m", "property": "infrared spectrum", "method": {"name": "r²SCAN, from the harmonic vibrations at Γ and the Born charges", "program": "dft", "known_error": "In our tests of r²SCAN on 200 measured infrared and Raman lines of 41 crystals, half of the frequencies were within 1.6% and nine in ten within 7%, soft ones worst, but no intensity was compared with a measurement."}, "notes": ["By symmetry, the optical modes are 4A1g + 5Eg, seen in Raman spectra alone; 4A2u + 5Eu, seen in infrared spectra alone; and A1u + A2g, seen in neither.", "Only a few kinds of bond are examined in naming a mode's motion, so it may also stretch others.", "The lines are at their harmonic, transverse frequencies, and a negative one is imaginary. Stability away from Γ wasn't calculated. Intensities are areas, averaged over directions and for a mole of the formula as it's written. A relative one has the largest as 100, and is null where symmetry forbids the line. Brackets give the direction of the field that is absorbed. Only the main shares of the kinetic energy are given.", "The remaining notes are on the crystal's structure and ground state.", "The gap in r²SCAN is typically 20 to 30% too narrow, by our tests."], "caution": "Some of these results are doubtful; see the notes after them.", "structure": {"cell": {"a": 5.89, "c": 18.088}, "sites": [["Ba", "6c", 0, 0, 0.2546], ["Ca", "3a", 0, 0, 0], ["Si", "6c", 0, 0, 0.4367], ["O", "18h", 0.15, 0.85, 0.5948]], "relaxed_in": "r²SCAN", "starting_structure": "a calculated one from the Alexandria database"}, "values": {"infrared_active_lines": 9, "strongest_line_cm-1": null, "as_calculated_for_the_unstable_structure": {"strongest_line_cm-1": 921, "its_intensity_km_per_mol": 2732, "total_intensity_km_per_mol": 6657, "highest_polar_longitudinal_frequency_cm-1": 989, "lines": [{"frequency_cm-1": -103, "symmetry": "Eg", "relative_intensity": null, "raman_active": true, "kinetic_energy": "O 85%"}, {"frequency_cm-1": -102, "symmetry": "A2g", "relative_intensity": null, "raman_active": false, "kinetic_energy": "O 100%", "motion": "turns SiO₃ groups"}, {"frequency_cm-1": 59, "symmetry": "A1g", "relative_intensity": null, "raman_active": true, "kinetic_energy": "Ba 98%"}, {"frequency_cm-1": 63, "symmetry": "A2u (∥ c)", "relative_intensity": 10, "raman_active": false, "kinetic_energy": "Ba 41%, O 36%"}, {"frequency_cm-1": 66, "symmetry": "Eu (⊥ c)", "relative_intensity": 32, "raman_active": false, "kinetic_energy": "O 64%, Ba 28%"}, {"frequency_cm-1": 81, "symmetry": "A1u", "relative_intensity": null, "raman_active": false, "kinetic_energy": "O 100%", "motion": "turns SiO₃ groups"}, {"frequency_cm-1": 83, "symmetry": "Eg", "relative_intensity": null, "raman_active": true, "kinetic_energy": "Ba 94%"}, {"frequency_cm-1": 161, "symmetry": "Eu (⊥ c)", "relative_intensity": 1, "raman_active": false, "kinetic_energy": "O 66%", "motion": "turns SiO₃ groups"}, {"frequency_cm-1": 285, "symmetry": "A2u (∥ c)", "relative_intensity": 17, "raman_active": false, "kinetic_energy": "Ca 77%, O 21%"}, {"frequency_cm-1": 296, "symmetry": "Eg", "relative_intensity": null, "raman_active": true, "kinetic_energy": "O 87%"}, {"frequency_cm-1": 296, "symmetry": "Eu (⊥ c)", "relative_intensity": 37, "raman_active": false, "kinetic_energy": "Ca 68%, O 31%"}, {"frequency_cm-1": 317, "symmetry": "A1g", "relative_intensity": null, "raman_active": true, "kinetic_energy": "O 86%", "motion": "shifts SiO₃ groups"}, {"frequency_cm-1": 404, "symmetry": "Eu (⊥ c)", "relative_intensity": 2, "raman_active": false, "kinetic_energy": "O 59%, Si 30%", "motion": "bends SiO₃ groups"}, {"frequency_cm-1": 448, "symmetry": "A2u (∥ c)", "relative_intensity": 20, "raman_active": false, "kinetic_energy": "Si 64%, O 33%", "motion": "bends SiO₃ groups"}, {"frequency_cm-1": 451, "symmetry": "Eg", "relative_intensity": null, "raman_active": true, "kinetic_energy": "O 62%, Si 38%", "motion": "bends SiO₃ groups"}, {"frequency_cm-1": 620, "symmetry": "A1g", "relative_intensity": null, "raman_active": true, "kinetic_energy": "Si 61%, O 38%", "motion": "bends SiO₃ groups"}, {"frequency_cm-1": 841, "symmetry": "A2u (∥ c)", "relative_intensity": 25, "raman_active": false, "kinetic_energy": "O 90%", "motion": "stretches Si–O symmetrically"}, {"frequency_cm-1": 909, "symmetry": "Eg", "relative_intensity": null, "raman_active": true, "kinetic_energy": "O 60%, Si 40%", "motion": "stretches Si–O antisymmetrically"}, {"frequency_cm-1": 921, "symmetry": "Eu (⊥ c)", "relative_intensity": 100, "raman_active": false, "kinetic_energy": "O 60%, Si 40%", "motion": "stretches Si–O antisymmetrically"}, {"frequency_cm-1": 949, "symmetry": "A1g", "relative_intensity": null, "raman_active": true, "kinetic_energy": "O 74%, Si 26%", "motion": "stretches Si–O symmetrically"}]}}, "ground_state": {"method": "r²SCAN", "program": "dft", "energy_above_hull_meV_per_atom": 108, "magnetic_order": "none"}, "notes_on_the_results": {"notes": ["No line or strength counts as a value, since the structure is unstable.", "The Born charges, as means over directions and each element's atoms, are 2.67 for Ba, 2.60 for Ca, 2.15 for Si and −2.04 for O. A line's dipole needn't follow from the mean Born charges, since their principal values run from −2.80 to −1.52 for O.", "An imaginary frequency means that in r²SCAN the crystal would distort along that vibration. Moving the atoms along the vibration at 103i cm⁻¹ would lower the space group to C2/m, or further, depending on how its components are combined."]}, "run_times": {"this_property": ["r²SCAN DFPT Γ-point phonons, permittivity and Born charges with their ground state (11 atoms, 4×4×4 k-mesh, further k-points of its own for the field's response): 42 s on 16 vCPUs (Intel Xeon)."]}}